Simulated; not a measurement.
{"step": "Ir(EtCp)(cod)* + H* → Ir(cod)* + EtCpH*", "covered_by": "H*, 10 in the cell, or 5.5 a nm²", "abbreviations": {"EtCpH": "1-ethylcyclopentadiene, C7H10", "EtCp": "ethylcyclopentadienyl, C7H9", "cod": "1,5-cyclooctadiene, C8H12"}, "face": "Ir(211)", "about": "Part of a network of reactions for the thermal atomic layer deposition of Ir on itself. The slab was cut from the crystal at rev-vdW-DF2's lattice (a = 3.859 Å), and is 8.5 Å thick, with its lowest 50% of atoms held. It has (111) terraces three atoms wide, between (100) steps. In rev-vdW-DF2's tests of this slab with Cl, CO and an adatom, a finer k-mesh than the energies' moved an energy of adsorption by up to 0.008 eV (0.4%), a wider cell (where the site was the same) by 0.009 eV (0.5%), and more held layers by 0.02 eV (1.2%), where the percentages are of those energies' mean size.", "method": "Plane-wave PAW DFT in our DFT code. rev-vdW-DF2 made the structures and vibrations, from starts that learned potentials proposed, and r²SCAN+rVV10, optB88-vdW and RPBE are single points on those structures. optB88-vdW is close kin to rev-vdW-DF2, so their agreement shows little. RPBE has no dispersion, so it binds large fragments too weakly, to the slab and to each other. A star marks what is adsorbed. Energies are electronic, with no zero-point energy unless they say so. PET-MAD ran with D3 dispersion. The slab is Ir120, with its lowest 60 atoms held, in a cell of 1.82 nm² by 30 Å, with a dipole correction. Its k-mesh is 2×2 shifted for structures and 2×2 shifted for energies, which are extrapolated from a Gaussian smearing of 0.2 eV. Each energy had a search for lower electronic states. rev-vdW-DF2's also tested for a magnet, and the other methods have spin only where it found one. In a bond or a structure the slab's atoms are marked (s) and the layer's (l), and z is from the slab's highest atom under the layer alone. Atoms count as bonded within 1.22 times the sum of their covalent radii plus 0.1 Å, and hollows of different stacking aren't told apart. Wavenumbers are with the slab held still, so by the reduced mass the stretch of a bond to one of its atoms is too low, by up to about half where that atom is much the lighter. The layer is held still too, so the stretch of a heavy atom's bond to one of its light atoms can be several times too low. The layer's copies are spectators, and whatever the equation names is added to them. Every structure has that same count, which stay whole on the slab but are arranged anew, and its energy is taken against the layer alone, as its own search arranged it, which needn't be the lowest way. What is added can squeeze the spectators into the rest of a small cell, which can cost more than on a wide face at this coverage. Only a metal atom that is added, bare or in a complex, may bond to spectators, and not if one of its ligands is their like. Any other bond to one counts as another species, and so as another step. Whether such a layer would form, or last at a process's temperature, isn't tested here. Each reactant and product is at its lowest found, in a cell of its own with the whole layer. But Ir(EtCp)(cod)* was sought by landing the free molecule, so a lower form may lie behind a barrier. A path may pass through such a form, and the values still count from the given one.", "the_layer_alone_in_rev-vdW-DF2": {"copies_by_their_bonds": {"H to 2 Ir": 10}}, "search": "The learned potential PET-MAD began 64 scans, and refined the lowest. A further search put DFT's top on the clean face among the spectators. Another search began from a low pose of Ir(EtCp)(cod)* that DFT had relaxed. DFT tried only the lowest few paths, and a lower one may exist. Moves between sites, of the spectators too, are taken to be faster than the step.", "known_errors": ["Against 15 barriers of small molecules on Ru, Rh, Ir and NiAl, derived from measurements (three are those of functionals that match molecular beams, one of them RPBE), the mean absolute error was 0.41 eV (46% of the mean size) in rev-vdW-DF2, 0.50 (55%) in r²SCAN+rVV10, 0.35 (39%) in optB88-vdW and 0.16 (18%) in RPBE. On average rev-vdW-DF2 put the 7 from the gas 0.56 eV (77%) too low, the 5 splittings on the surface 0.29 eV (31%) too low and the 3 recombinations 0.28 eV (22%) too high. In rev-vdW-DF2, 29 differences between them of over 0.2 eV (0.87 on average) were 58% off, and 86% had the right sign. So rev-vdW-DF2 missed our pass mark (0.2 eV and 25%, with differences under 50% off and 85% right in sign). RPBE met it. Trends between faces are barely tested. No measured case had a halogen, a precursor or a large ligand, or was on Mo or a silicide.", "In all 26 whole reactions that were checked against tabulated enthalpies (of metal halides, carbonyls and RuO₄), all four methods put the way from the gaseous precursor to the film too far uphill, by a mean 1.6 to 1.9 eV a molecule (47% to 57% of the mean size). Their spread doesn't show this error, and how it's shared among the steps is unknown.", "That check is of clean faces. Among spectators only two values were checked, water's binding among O on Ru and CO's barrier to burning among O on Rh (with 0.44 of a layer, against the measured 0.5), and the mean absolute error was 0.18 eV (20% of the mean size) in rev-vdW-DF2, 0.33 (37%) in r²SCAN+rVV10, 0.18 (21%) in optB88-vdW and 0.27 (30%) in RPBE. These are too few for a pass.", "A lower arrangement may exist. A fragment that is no step's reactant has seldom had such a start.", "Of 161 random states and tops on covered faces, a search twice as long from another seed found one lower by over 0.1 eV for 29 (18%), by 1.12 eV at most, and only a higher one for 25. It found one for 1 of the 2 that had none.", "In 14 random cases with no spin in the narrower cells, VASP's r²SCAN+rVV10 gave the saddles' heights over their two ends within 0.008 eV of this program's on average (1.0% of their mean size), and 0.04 eV at worst."], "outcome": "The top is a saddle that was converged on DFT's forces, with a negative curvature along its mode. DFT relaxations from its two sides gave the structures before and after it. Those could stop at 0.05 eV/Å, so either may be a shelf and no true minimum. It's the highest point of a path of several stages, not all of which DFT followed.", "top_above_the_reactants_eV": {"covered": {"rev-vdW-DF2": 1.32, "r²SCAN+rVV10": 1.51, "optB88-vdW": 1.21}, "clean": {"rev-vdW-DF2": 1.46, "r²SCAN+rVV10": 1.56, "optB88-vdW": 1.47, "RPBE": 1.43}}, "rates": {"about": "By transition-state theory, at kT/h over the highest in free energy of the top and the two sides, with no tunnelling, diffusion or count of equivalent paths. Where two fragments meet, a constant is per site, and is to be multiplied by both coverages. The adsorbate's atoms vibrate harmonically on a rigid slab, with imaginary modes and those under 50 cm⁻¹ raised to that, which understates the entropy of what is loosely bound. They leave out the layer's own vibrations and the entropy of its arrangements. The products apart have no energy here, so no rise to them is counted.", "°C": [200, 300, 400], "forward": {"rev-vdW-DF2_zero_point_change_to_the_top_eV": -0.05, "rev-vdW-DF2_prefactor_over_the_top_at_300_°C_per_s": "2.9e+13", "log10_rate_constant_per_s": {"rev-vdW-DF2": [-0.2, 2.3, 4.0], "r²SCAN+rVV10": [-2.3, 0.6, 2.5], "optB88-vdW": [0.9, 3.2, 4.8], "RPBE": [1.8, 3.9, 5.4], "range": [4.1, 3.3, 2.9], "range_without_RPBE": [3.2, 2.6, 2.3]}}}, "in_rev-vdW-DF2": {"apart": {"Ir(EtCp)(cod)*": "Ir to 5 Ir; C to 1 Ir (×5)", "H*": "H to 2 Ir"}, "along_the_path": {"before": {"eV_against_the_top_on_the_structures_mesh": -0.7, "parting_Ir1–C14_Å": 2.15, "forming_C10–H38_Å": 2.67, "bonded": "Ir to 5 Ir; C to 1 Ir (×5); H to 1 Ir"}, "top": {"eV_against_the_top_on_the_structures_mesh": 0.0, "parting_Ir1–C14_Å": 2.13, "forming_C10–H38_Å": 1.78, "bonded": "Ir to 5 Ir; C to 1 Ir (×3); C to 2 Ir; H to 1 Ir"}, "after": {"eV_against_the_top_on_the_structures_mesh": -0.72, "parting_Ir1–C14_Å": 2.15, "forming_C10–H38_Å": 1.11, "bonded": "Ir to 5 Ir; C to 1 Ir (×3); C to 2 Ir"}}, "at_the_top": {"bonds_to_the_slab_Å": {"Ir1–Ir(s)": [2.68, 2.71, 2.71, 2.72, 2.83], "C9–Ir(s)": [2.19], "C12–Ir(s)": [2.25], "C16–Ir(s)": [2.33, 2.41], "C30–Ir(s)": [2.14], "H38–Ir(s)": [1.63]}, "own_bonds_Å": {"C2–C6": 1.53, "C6–C9": 1.53, "C9–C10": 1.46, "C10–C12": 1.46, "Ir1–C14": 2.13, "C12–C14": 1.53, "C9–C16": 1.5, "C14–C16": 1.53, "Ir1–C18": 2.22, "Ir1–C20": 2.21, "C18–C20": 1.42, "C20–C22": 1.52, "C22–C25": 1.54, "Ir1–C28": 2.22, "C25–C28": 1.54, "C28–C30": 1.49, "C30–C32": 1.52, "C18–C35": 1.51, "C32–C35": 1.53}, "bader_charge_e": -0.07, "bader_charges_e": {"Ir1": 0.31, "C2": 0.02, "C6": 0.06, "C9": -0.09, "C10": -0.03, "C12": -0.08, "C14": -0.07, "C16": -0.17, "C18": -0.1, "C20": -0.08, "C22": 0.05, "C25": 0.04, "C28": -0.09, "C30": -0.1, "C32": 0.04, "C35": 0.03}, "work_function_eV": {"the_layer_alone": 5.71, "with_it": 4.45}, "wavenumbers_cm-1": "486i 65 74 83 90 111 122 133 136 144 167 183 200 228 237 242 256 270 284 303 340 351 359 368 420 449 462 482 531 563 580 605 626 632 687 712 752 760 775 776 786 813 840 852 857 871 903 911 923 952 956 965 973 987 1000 1014 1032 1036 1046 1051 1058 1085 1097 1108 1149 1157 1168 1172 1180 1214 1217 1223 1248 1253 1260 1284 1295 1303 1312 1319 1323 1329 1337 1361 1392 1409 1420 1434 1438 1443 1445 1455 1863 2769 2864 2882 2885 2897 2903 2918 2921 2923 2932 2932 2934 2938 2957 2978 2979 2993 3007 3021 3030 3039", "to_the_nearest_spectators_Å": ["H38–H(l) 2.35", "H33–H(l) 2.42", "H29–H(l) 2.65"]}}, "notes": ["Some of the clean face's values are from a cell of another width."], "doubts": ["Some of these results are doubtful; see the notes after them."], "notes_on_the_results": {"doubts": ["Ir(EtCp)(cod)* has a ring that lies on the surface, and holds its Ir by only one carbon, so it's well on the way to splitting.", "Ir(EtCp)(cod)* on the clean face has a ring that lies on the slab, and holds its Ir by only one carbon, so it's well on the way to splitting.", "Past the top the new bond has formed, but the products are still joined. DFT didn't follow the rest of the way, so the barrier may be too low.", "On the clean face, past the top the new bond has formed, but the products are still joined. DFT didn't follow the rest of the way, so the barrier may be too low."]}, "run_times": ["a search for a fragment's layers with the learned potential PET-MAD (163 atoms): 3,599 s on 16 vCPUs (AMD EPYC).", "anneals by molecular dynamics, and relaxations with a learned potential, and not DFT (130 atoms): 64 s on one shared H100.", "relaxations with a learned potential, and not DFT (130 atoms): 1 s on one shared H100.", "rev-vdW-DF2 relaxation of a slab in our DFT code, 4 runs (130 atoms): 131 to 173 s each on 16 vCPUs (AMD EPYC).", "rev-vdW-DF2 single point on a slab in our DFT code, with a search for lower electronic states, 4 runs (130 to 168 atoms): 92 to 902 s each on 16 vCPUs (AMD EPYC, Intel Xeon).", "a search for a fragment's poses with the learned potential PET-MAD (157 atoms): 911 s on 16 vCPUs (AMD EPYC).", "a search for a step's saddles with the learned potential PET-MAD, 4 runs (158 to 168 atoms): 2,182 to 7,295 s each on 16 vCPUs (AMD EPYC, Intel Xeon).", "a search for a fragment's poses among spectators with the learned potential PET-MAD (167 atoms): 764 s on 16 vCPUs (AMD EPYC).", "rev-vdW-DF2 search for a saddle and its ends in our DFT code, with the learned potential PET-MAD choosing the steps, 2 runs (168 atoms): 3,247 to 27,927 s each on 16 vCPUs (Intel Xeon).", "r²SCAN+rVV10 single point on a slab in our DFT code, with a search for lower electronic states, 2 runs (130 to 168 atoms): 261 to 342 s each on 16 vCPUs (AMD EPYC).", "optB88-vdW single point on a slab in our DFT code, with a search for lower electronic states, 2 runs (130 to 168 atoms): 151 to 168 s each on 16 vCPUs (AMD EPYC, Intel Xeon).", "RPBE single point on a slab in our DFT code, with a search for lower electronic states, 2 runs (130 to 168 atoms): 80 to 159 s each on 16 vCPUs (AMD EPYC, Intel Xeon).", "rev-vdW-DF2 relaxation of a held top in our DFT code, with the learned potential PET-MAD choosing the steps (168 atoms): 373 s on 16 vCPUs (Intel Xeon).", "rev-vdW-DF2 force constants of an adsorbate by finite differences in our DFT code, 7 runs (168 atoms): 1,489 to 3,708 s each on 16 vCPUs (AMD EPYC, Intel Xeon)."]}